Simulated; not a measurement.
{"formula": "Li3ZrV2S6", "space_group": "C2/m", "property": "band gap", "method": {"name": "HSE06, without phonons or spin–orbit coupling", "program": "dft", "known_error": "In our tests on 44 magnetic insulators of 3d metals, HSE06 missed the measured gap, mostly an edge of absorption, by 0.7 eV on average, and was usually too wide."}, "notes": ["Whether the gap is direct is judged in the zone of the magnetic cell, which is twice as large as the crystal's primitive cell and folds its bands.", "HSE06 can open a false gap in a magnetic chalcogenide, pnictide or intermetallic compound of V, Cr, Fe, Co or Ni that is really a metal, or make a real gap far too wide: in one of our tests three times the measured one.", "The remaining notes are on the crystal's structure and ground state.", "r²SCAN can choose the wrong magnetic order, or give one to a crystal that really has none."], "caution": "The crystal's structure or ground state is in some doubt; see the notes after the results.", "values": {"band_gap_eV": 1.12, "gap_type": "indirect, but nearly direct", "least_direct_gap_eV": 1.13}, "structure": {"cell": {"a": 6.211, "b": 10.597, "c": 6.459, "beta": 108.77}, "sites": [["Li", "2a", 0, 0, 0], ["Li", "4g", 0, 0.3293, 0], ["Zr", "2d", 0, 0.5, 0.5], ["V", "4h", 0, 0.1569, 0.5], ["S", "4i", 0.2413, 0, 0.7437], ["S", "8j", 0.2534, 0.1723, 0.2669]], "relaxed_in": "r²SCAN", "starting_structure": "a calculated one from the Alexandria database"}, "ground_state": {"method": "r²SCAN", "program": "dft", "energy_above_hull_meV_per_atom": 0, "band_gap_eV": 0.38, "magnetic_order": "antiferromagnetic"}, "notes_on_the_results": {"notes": ["The remaining notes are on the crystal's structure and ground state.", "In its magnetic order, a distortion strains the crystal by up to 0.2% and shifts atoms by up to 0.02 Å, which is averaged out in the structure that is given."]}, "run_times": {"this_property": ["HSE06 single point with band energies (24 atoms, 24 k-points, bands at 5 k-points, spin-polarised): 2.5 min on 16 vCPUs (Intel Xeon)."]}}